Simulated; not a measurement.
{"formula": "LiRhO2", "space_group": "Fd-3m", "property": "orbital make-up of the electronic states", "method": {"name": "r²SCAN, with Löwdin's projections of the states", "program": "our DFT code", "known_error": "In our tests on 61 crystals, our DFT code and VASP agreed within 0.05 eV on a centre and 1 point on a share nine times in ten, but another choice of orbitals often changes a share by 10 to 60% of itself, and typically moves a centre by 0.1 eV, or by 0.3 for an early metal's d and 0.7 for a metal's p."}, "notes": ["Our DFT code projects the states on free atoms' orbitals, made orthogonal by Löwdin's method, and our own script averages over energy, so counts and shares are approximate.", "A shell's centre is the mean energy of the middle 80% of its filled states, over all its element's atoms, and its marks are the means around their 10% and 90% points. Its count includes its share of the bonds, so a formally empty shell has one too.", "What a shell has below the lowest energy that is counted, as in the 2s bands of N, O and F, is left out, so its count can be short.", "Energies are from the valence-band top, and states are counted down to −12 eV. A shell may have gaps between its marks, so its centre is a mean and needn't be a level. Weight in a distant band can pull a mark far out, and the centre too.", "The shares of the highest filled and the lowest empty state are means over any states that are degenerate with them. Those within 0.3 eV can differ, since a flatter band nearby can outweigh that state.", "The rest of the states lies in shells that aren't named, such as most elements' outer s, or in no orbital, as between the atoms. Most metals' empty p shells aren't projected on, so their neighbours' counts and shares take in part of that weight.", "The remaining notes are on the crystal's structure and ground state.", "A real form can lie above another if it is made at high pressure or temperature. DFT can also misrank two forms, as r²SCAN puts rutile above anatase, and hcp Co above bcc.", "In our tests on compounds of Rh, Ir, Pd, Pt or Au with oxygen or a halogen, the gap in r²SCAN was typically 30 to 50% narrower than HSE06's, which may itself be too wide."], "values": {"filled_shells": {"Rh 4d": {"electrons_per_atom": 7.4, "centre_eV": -2.39, "lower_mark_eV": -6.3, "upper_mark_eV": -0.2}, "O 2p": {"electrons_per_atom": 5.0, "centre_eV": -4.54, "lower_mark_eV": -6.5, "upper_mark_eV": -1.3}}, "shares_within_0.3_eV_of_the_valence_band_top_percent": {"Rh 4d": 72, "O 2p": 26, "the rest": 2}, "shares_within_0.3_eV_of_the_conduction_band_bottom_percent": {"Rh 4d": 61, "O 2p": 24, "the rest": 15}, "shares_of_the_highest_filled_state_percent": {"Rh 4d": 63, "O 2p": 37, "the rest": 1}, "shares_of_the_lowest_empty_state_percent": {"Rh 4d": 62, "O 2p": 19, "the rest": 19}}, "structure": {"origin_choice": 2, "cell": {"a": 8.479}, "sites": [["Li", "16c", 0, 0, 0], ["Rh", "16d", 0.5, 0.5, 0.5], ["O", "32e", 0.2571, 0.2571, 0.2571]], "relaxed_in": "r²SCAN", "starting_structure": "a calculated one from the Materials Project"}, "ground_state": {"method": "r²SCAN", "program": "our DFT code", "energy_above_hull_meV_per_atom": 8, "magnetic_order": "none"}, "notes_on_the_results": {"notes": ["The remaining notes are on the crystal's structure and ground state.", "The crystal lies 8 meV per atom above another structure of this formula, a measured one (COD 1008161) in space group R-3m."]}, "run_times": {"this_property": ["Our DFT code, r²SCAN single point with density of states (16 atoms, 5×5×5 k-mesh, 12×12×12 k-mesh for the density of states): 9 s on 16 vCPUs (AMD EPYC)."]}}